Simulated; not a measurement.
{"formula": "CrTi2Te6", "space_group": "P-3m1", "property": "magnetocrystalline anisotropy and orbital moments", "method": {"name": "r²SCAN with spin–orbit coupling, in the projected form, by second variation, summed by tetrahedra", "program": "dft", "known_error": "On 20 ferromagnetic metals in our tests, given their measured structures and orders, it had the measured easy direction for 16 and the anisotropy constant within a factor of two for 10, but another order can reverse its sign. r²SCAN has no unique form for spins that can tilt. On 60 random magnets with small cells, in the DFT code but with smearing, older PAW data and coarser k-meshes, the spin–orbit part in its multicollinear form, which we trust less, differed from the projected form's by a median of 21%, and had the other sign for 6. In the projected form, second variation came within 10% of self-consistent runs for 56 of the 58 of those that had both."}, "notes": ["These values belong to the calculated collinear order, which may well not be the real one, and another order would have others.", "The anisotropy is for 0 K, and includes the dipolar energy. We haven't tested the orbital moments against measurements.", "An element's sites are numbered as they come in the structure.", "The remaining notes are on the crystal's structure and ground state.", "r²SCAN+rVV10 can give a metal moments that are too large, or that the real one lacks, and can choose the wrong order."], "caution": "The crystal's structure or ground state is in some doubt; see the notes after the results.", "values": {"anisotropy_constant_MJ_per_m3": -0.94, "anisotropy_energy_meV_per_magnetic_atom": -1.4, "easy_plane_at_right_angles_to": "c", "direction_is_clear_of_the_k_point_error": true, "spin_magnetisation_T": 0.12, "orbital_moments_μB": {"spins along c": {"Cr": 0.011, "Te1": 0.012}, "spins along a": {"Cr": 0.018, "Te1": 0.016}}}, "structure": {"cell": {"a": 3.804, "c": 19.255}, "sites": [["Cr", "1a", 0, 0, 0], ["Ti", "2c", 0, 0, 0.3299], ["Te", "2d", "1/3", "2/3", 0.0811], ["Te", "2d", "1/3", "2/3", 0.4172], ["Te", "2d", "1/3", "2/3", 0.7577]], "relaxed_in": "r²SCAN+rVV10", "starting_structure": "a calculated one, made by putting other elements into a structure from the Materials Project or the Crystallography Open Database and relaxing it with the learned potential PET-OMat"}, "ground_state": {"method": "r²SCAN+rVV10", "program": "dft", "energy_above_hull_meV_per_atom": 6, "magnetic_order": "ferromagnetic", "kind_of_order_is_decided_in_this_method": false}, "notes_on_the_results": {"notes": ["Spin–orbit coupling is added to the collinear state by second variation. In r²SCAN the spin moments within atomic spheres are Cr 2.97, Te1 −0.18 μB.", "The spins lie in the plane at right angles to c. Along c they cost 1.42 meV per magnetic atom more, so K = −0.94 MJ/m³, to within about 0.06 from the k-points and how they are summed.", "In meV per magnetic atom, the energy along a less that along c is made of −1.34 from spin–orbit coupling in second variation with smearing, −0.02 from removing the smearing and −0.06 from the dipolar fields between the atoms (without a sample's shape). Half the change in each element's spin–orbit energy is Cr +0.05, Ti +0.01, Te −1.65. That splits what two elements cause together equally between them, and would add up to the first part if second order were exact.", "Orbital moments are means over a site's atoms, projected on orthogonalised (Löwdin) atomic orbitals, in second variation, and positive where parallel to the atom's spin.", "The anisotropy field 2|K|/M would be 19.0 T, but no field, magnetic hardness or energy product is given as a value where μ₀M is under 0.2 T.", "The dipolar part is summed over the spin density of the run without spin–orbit coupling. It leaves out each atom's field on itself, taking an atom to be all the points that lie nearest to it.", "In its projected form, r²SCAN sees the spin density only along the direction that is being tested, so a tilt of the spins away from that direction has no exchange field.", "The finest k-mesh has 5,400 points. The directions' energies are summed on it by tetrahedra, which have no smearing but converge more slowly with the k-mesh. The density, the spin and orbital moments and the elements' shares have a Gaussian smearing of 0.1 eV. The PAW data and the cutoff, of 528 eV, are the defaults of the DFT code.", "The remaining notes are on the crystal's structure and ground state.", "The crystal's relaxation moved far from the starting structure.", "The crystal's relaxation began in space group P3m1 with 9 atoms in the primitive cell, and ended within 0.03 Å of the higher symmetry of space group P-3m1.", "The magnetic order is undecided, since the lowest states are too close to rank with confidence."]}, "run_times": {"this_property": ["r²SCAN single point (9 atoms, 200 k-points, spin-polarised): 29 s on 4 vCPUs (Intel Xeon).", "NumPy and SciPy, dipolar sum over the spin density: 8 s on 4 vCPUs (Intel Xeon).", "r²SCAN single point with force-theorem magnetic anisotropy, continued from the converged state, 3 runs (9 atoms, 200 k-points, spin-polarised): from 78 s to 8.2 min (5,400-point k-mesh for the non-self-consistent bands) on 4 vCPUs (Intel Xeon), summing to 13 min.", "Together these used 55 vCPU-minutes."]}}